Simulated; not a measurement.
{"formula": "Pd2Cu5Zn", "space_group": "Pbam", "property": "orbital make-up of the electronic states", "method": {"name": "r²SCAN, with Löwdin's projections of the states", "program": "our DFT code", "known_error": "In our tests on 61 crystals, our DFT code and VASP agreed within 0.05 eV on a centre and 1 point on a share nine times in ten, but another choice of orbitals often changes a share by 10 to 60% of itself, and typically moves a centre by 0.1 eV, or by 0.3 for an early metal's d and 0.7 for a metal's p."}, "notes": ["Our DFT code projects the states on free atoms' orbitals, made orthogonal by Löwdin's method, and our own script averages over energy, so counts and shares are approximate.", "A shell's centre is the mean energy of the middle 80% of its filled states, over all its element's atoms, and its marks are the means around their 10% and 90% points. Its count includes its share of the bonds, so a formally empty shell has one too.", "In our tests against measurement (in arXiv:1505.05245 and arXiv:2007.11150), r²SCAN put the d states of Zn and Cd 1.6 to 3.2 eV too high.", "Energies are from the Fermi level, and states are counted down to −12 eV, or −17 for Zn 3d. A shell may have gaps between its marks, so its centre is a mean and needn't be a level. Weight in a distant band can pull a mark far out, and the centre too.", "Densities of states are of both spins, and are converged to about 5%, except beside narrow peaks and in dips. Those at the Fermi level are averaged over about 0.1 eV, so beside a steep edge they take in its tail."], "caution": "Some of these results are doubtful; see the notes after them.", "values": {"filled_shells": {"Pd 4d": {"electrons_per_atom": 9.5, "centre_eV": -3.18, "lower_mark_eV": -5.1, "upper_mark_eV": -1.3}, "Cu 3d": {"electrons_per_atom": 9.8, "centre_eV": -2.58, "lower_mark_eV": -4.2, "upper_mark_eV": -1.4}, "Zn 3d": {"electrons_per_atom": 10.0, "centre_eV": -7.38, "lower_mark_eV": -7.5, "upper_mark_eV": -6.6}}, "states_at_the_fermi_level_per_eV_per_atom": 0.22, "mean_states_per_eV_per_atom_in_ranges_from_the_fermi_level": {"−1.5 to 0 eV": 0.95, "−0.3 to 0 eV": 0.27, "0 to 0.3 eV": 0.2, "0 to 1.5 eV": 0.24}, "shares_at_the_fermi_level_percent": {"Cu 3d": 24, "Pd 4d": 14, "the rest": 61}, "states_at_the_fermi_level_per_eV_per_atom_of_its_element": {"Pd 4d": 0.13, "Cu 3d": 0.084, "Zn 3d": 0.005}}, "structure": {"cell": {"a": 5.248, "b": 10.49, "c": 3.656}, "sites": [["Pd", "4g", 0.2402, 0.3773, 0], ["Cu", "2b", 0, 0, 0.5], ["Cu", "4g", 0.2379, 0.1285, 0], ["Cu", "4h", 0.0107, 0.7515, 0.5], ["Zn", "2d", 0, 0.5, 0.5]], "relaxed_in": "r²SCAN", "starting_structure": "a calculated one from the Alexandria database"}, "ground_state": {"method": "r²SCAN", "program": "our DFT code", "energy_above_hull_meV_per_atom": 16, "magnetic_order": "none"}, "notes_on_the_results": {"notes": ["Within 1.5 eV of the Fermi level the density of states, per eV and atom and averaged over about 0.1 eV, is highest (2.83) at the lower end of that range. Within 1.5 eV of the Fermi level it is lowest (0.18) at +0.40 eV.", "The rest of the states lies in shells that aren't named, such as most elements' outer s, or in no orbital, as between the atoms. At the Fermi level it is so large that the named shells are a poor description. Most metals' empty p shells aren't projected on, so their neighbours' counts and shares take in part of that weight."]}, "run_times": {"this_property": ["Our DFT code, r²SCAN single point with density of states (16 atoms, 280 k-points, 1,638-point k-mesh for the density of states): 57 s on 16 vCPUs (AMD EPYC)."]}}